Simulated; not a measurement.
{"formula": "MnFe2Ir5", "space_group": "Pbam", "property": "Bader charges", "method": {"name": "r²SCAN, with Bader's analysis of the density", "program": "our DFT code", "known_error": "In our tests on over 100 crystals, our DFT code's and VASP's mean charges of an element differed by 0.01 e in the median, and by about 0.3 e at most, in perchlorates, where our DFT code's match a calculation with all the electrons."}, "notes": ["Sites are numbered by element in the order of the structure's list, and are given only where an element's atoms differ by 0.05 e or more.", "A Bader charge is not an oxidation state: in a salt it's usually smaller, and in an alloy it also counts how the atoms share the space.", "Our own script averages the atoms' charges, and gives any maximum of the density on a bond between two like atoms of a non-metal or metalloid to those atoms.", "Electrons between the atoms, as in an electride, count as an atom's unless the density has a maximum there.", "The values leave out spin–orbit coupling.", "The remaining notes are on the crystal's structure and ground state.", "r²SCAN puts the magnetic metals Cr, Fe and Co too low in energy beside many of their compounds, so one that has been made can seem unstable, most of all where that element is among its competing phases.", "r²SCAN can give a metal moments that are too large, or that the real one lacks, and can choose the wrong order."], "values": {"mean_charges_e": {"Mn": 0.89, "Fe": 0.81, "Ir": -0.5}, "charges_of_unlike_sites_e": {"Ir1": -0.52, "Ir2": -0.43, "Ir3": -0.56}, "mean_basin_volumes_Å3": {"Mn": 9.5, "Fe": 9.4, "Ir": 16.2}}, "structure": {"cell": {"a": 5.343, "b": 10.634, "c": 3.837}, "sites": [["Mn", "2a", 0, 0, 0], ["Fe", "4h", 0.2317, 0.3694, 0.5], ["Ir", "2c", 0, 0.5, 0], ["Ir", "4g", 0.0218, 0.7514, 0], ["Ir", "4h", 0.2319, 0.1201, 0.5]], "relaxed_in": "r²SCAN", "starting_structure": "a calculated one from the Alexandria database"}, "ground_state": {"method": "r²SCAN", "program": "our DFT code", "energy_above_hull_meV_per_atom": 50, "magnetic_order": "antiferromagnetic"}, "run_times": {"this_property": ["Our DFT code, r²SCAN single point with Bader charges (16 atoms, 420 k-points, spin-polarised): 3.8 min on 16 vCPUs (Intel Xeon)."]}}